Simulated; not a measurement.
{"formula": "La2Pt2O7", "space_group": "Fd-3m", "property": "refractive index and optical absorption", "method": {"name": "r²SCAN with spin–orbit coupling, by independent particles, with the shift that would give HSE06's gap without the coupling, and without excitons, local fields or phonons", "program": "dft", "known_error": "In our tests it missed 15 measured gaps of compounds of Tl, Pb or Bi by 0.4 eV on average, mostly too low, and eight refractive indices were 4% too high."}, "notes": ["Each transition is smeared by 0.1 eV, which limits how well an onset is placed.", "If this gap lies between the filled and the empty d levels of Pt, excitations within that shell can absorb light far below it.", "The onsets share the error of HSE06's gap. We have no test on such crystals, and in our tests on nine compounds of Pd, Pt or Ir without moments, none an oxide, fluoride or chloride, HSE06 missed the measured gap by 0.3 eV on average, either way.", "The remaining notes are on the crystal's structure and ground state.", "In our tests on compounds of Rh, Ir, Pd, Pt or Au with oxygen or a halogen, the gap in r²SCAN was typically 30 to 50% narrower than HSE06's, which may itself be too wide."], "caution": "Some of these results are doubtful; see the notes after them.", "structure": {"origin_choice": 2, "cell": {"a": 10.541}, "sites": [["La", "16c", 0, 0, 0], ["Pt", "16d", 0.5, 0.5, 0.5], ["O", "8a", 0.125, 0.125, 0.125], ["O", "48f", 0.4188, 0.125, 0.125]], "relaxed_in": "r²SCAN", "starting_structure": "a calculated one from the Materials Project"}, "values": {"refractive_index_at_long_wavelengths": 2.41, "electronic_permittivity": 5.83, "refractive_index_at_589_nm": 2.54, "abbe_number": null, "onset_of_direct_absorption_at_1_per_μm_eV": 3.0, "onset_above_band_gap_eV": 0.57, "onset_of_direct_absorption_at_10_per_μm_eV": 3.91, "direct_absorption_at_589_nm_per_μm": 0, "efficiency_of_an_ideal_solar_cell_0.5_μm_thick_by_direct_absorption_percent": 4.4}, "ground_state": {"method": "r²SCAN", "program": "dft", "energy_above_hull_meV_per_atom": 1, "magnetic_order": "none"}, "notes_on_the_results": {"notes": ["Every transition is moved up by 1.32 eV, which without the coupling would make the least direct gap 2.92 eV, as in HSE06. The coupling narrows r²SCAN's least direct gap by 0.29 eV, to 1.31 eV, which the shift makes 2.63 eV. It narrows r²SCAN's band gap by 0.08 eV, and the same change turns the 2.50 eV in HSE06 into 2.43 eV.", "Direct absorption that is under 1 per μm, but can still matter in a thick piece, begins at the least direct gap of 2.63 eV.", "Up to 10 eV, the mean ε₂, smoothed, has peaks of 7.0 at 4.6 eV and 6.0 at 6.3 eV.", "The index rises by 0.1134 from 656 to 486 nm, for an Abbe number of 13.6, which doesn't count, since the crystal absorbs at or near those wavelengths.", "Sunlight (AM1.5G) offers 7.1 mA/cm² above the band gap of 2.43 eV, of which a film 500 nm thick on a mirror, with no reflection at its front, absorbs 2.3 by direct transitions. With only the radiative loss of a perfect absorber with that gap, a film's efficiency would be 4.4%. That is as uncertain as the absorption near the edge.", "Without the coupling, by the same functional and shift, absorption would reach 1 per μm at 3.01 eV, which is 0.51 eV above its band gap of 2.50 eV; the index at 589 nm would be 2.56; a film's efficiency would be 3.8%.", "The shift exceeds the unshifted direct gap with the coupling, so the strength of the absorption near the edge is uncertain. r²SCAN misplaces the f levels of La, so the transitions from or to them are unreliable."]}, "run_times": {"this_property": ["HSE06 single point (22 atoms, 4×4×4 k-mesh): 26 s on 16 vCPUs (AMD EPYC).", "r²SCAN+SOC single point with band energies (22 atoms, 3×3×3 k-mesh, with a search for the band edges over many further k-points): 12 s on 16 vCPUs (AMD EPYC).", "r²SCAN+SOC single point with independent-particle optics (22 atoms, 4×4×4 k-mesh, 24×24×24 k-mesh for the optics, 264 empty bands): 1.9 h on 32 vCPUs (Intel Xeon).", "r²SCAN single point with independent-particle optics (22 atoms, 4×4×4 k-mesh, 24×24×24 k-mesh for the optics, 132 empty bands): 5.0 min on 16 vCPUs (AMD EPYC).", "r²SCAN single point with independent-particle optics (22 atoms, 4×4×4 k-mesh, 132 empty bands): 4.7 min on 4 vCPUs (AMD EPYC).", "Together these used 63 vCPU-hours."]}}